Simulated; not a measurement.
{"formula": "PdIn", "space_group": "Pm-3m", "property": "relaxed structure and ground state", "method": {"name": "PBE", "program": "dft", "in_general": "The crystal is relaxed with density functional theory in a plane-wave PAW code, using PBE, a GGA functional, with spin. DFT starts from a learned potential's guess (PET-MAD or PET-OMat) where that lies near the starting structure, and from the starting structure too where the guess goes far. A few collinear magnetic orders are tried wherever a moment survives, and the relaxation keeps the starting symmetry unless such an order lowers it. All this is at 0 K, for perfectly ordered crystals, without zero-point energy, spin–orbit coupling, a Hubbard U or long-range dispersion forces."}, "values": {"volume_Å3_per_atom": 18.06, "density_g_per_cm3": 10.17, "formation_energy_eV_per_atom": -0.488, "band_gap_eV": 0.0, "magnetic_order": "none"}, "structure": {"cell": {"a": 3.305}, "sites": [["Pd", "1a", 0, 0, 0], ["In", "1b", 0.5, 0.5, 0.5]], "relaxed_in": "PBE", "starting_structure": "a calculated one from the Materials Project", "before_relaxation": {"space_group": "Pm-3m", "cell": {"a": 3.272}, "sites": [["Pd", "1a", 0, 0, 0], ["In", "1b", 0.5, 0.5, 0.5]]}}, "notes_on_the_results": {"notes": ["Relaxed PdIn: space group Pm-3m, 2 atoms in the primitive cell, 18.06 Å³ per atom, 10.17 g/cm³", "Neighbours: Pd has 8 In at 2.86 Å and 6 Pd at 3.31 Å. In has 8 Pd at 2.86 Å and 6 In at 3.31 Å.", "Formation energy: −0.488 eV per atom, from fcc Pd (space group Fm-3m) and tetragonal In (space group I4/mmm).", "Magnetism: no moments. No lower state came from starting with parallel spins.", "Band gap (PBE): none, so it is a metal. The density of states at the Fermi level, averaged over about 0.1 eV, is 0.40 per eV per atom."]}, "run_times": {"this_calculation": ["PBE single point, 4 runs (2 atoms): from 3 s (256 k-points, spin-polarised) to 4 s (1,458 k-points, spin-polarised, light settings) on 4 vCPUs (AMD EPYC), summing to 14 s.", "PBE relaxation, 2 runs (2 atoms): 5 s (2,916 k-points, 5 steps) and 6 s (5,488 k-points, 4 steps) on 4 vCPUs (AMD EPYC).", "PBE single point with band energies (2 atoms, 1,372 k-points, bands at 204 k-points): 4 s on 4 vCPUs (AMD EPYC).", "Together these used 1.9 vCPU-minutes."]}}